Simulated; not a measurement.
{"formula": "La3YAs4", "space_group": "Cmmm", "property": "relaxed structure and formation energy", "method": {"name": "r²SCAN+rVV10", "program": "dft", "known_error": "On compounds with a large volume per atom in our tests, it missed measured formation enthalpies by 0.06 eV per atom and volumes by 1.7% on average. Its competing phases and elements may have used one too. Put on one zero, their energies agreed within 0.13 meV per atom in nine of ten, but about one magnetic run in fifty ended in another state."}, "notes": ["A learned potential took the relaxation's first steps, and DFT finished it. No distortion of lower symmetry was looked for, except any that an order of spins or orbitals brings, so the crystal may be unstable against one.", "The hull is built from a list of measured and predicted phases of these elements, in the same method. Most of those were relaxed by a learned potential and then loosely by DFT, which in a few left the potential's cell as it was.", "In our tests the cohesive energies of 22 transition metals missed by 0.4 eV per atom on average, and a compound carries its elements' errors in proportion.", "A label such as La1 counts that element's sites, in the structure's order.", "Our list of phases has no other structure of this formula, so none was compared."], "caution": "Some of these results are doubtful; see the notes after them.", "structure": {"cell": {"a": 8.608, "b": 12.168, "c": 4.306}, "sites": [["La", "2a", 0, 0, 0], ["La", "4f", 0.25, 0.25, 0.5], ["Y", "2b", 0.5, 0, 0], ["As", "4h", 0.2587, 0, 0.5], ["As", "4i", 0, 0.2545, 0]], "relaxed_in": "r²SCAN+rVV10", "before_relaxation": {"source": "a calculated one from the Alexandria database", "space_group": "Cmmm", "cell": {"a": 8.628, "b": 12.197, "c": 4.32}, "sites": [["La", "2a", 0, 0, 0], ["La", "4f", 0.25, 0.25, 0.5], ["Y", "2b", 0.5, 0, 0], ["As", "4h", 0.2582, 0, 0.5], ["As", "4i", 0, 0.2543, 0]]}}, "values": {"formation_energy_eV_per_atom": -1.816, "energy_above_hull_meV_per_atom": 18, "cohesive_energy_eV_per_atom": 5.47, "band_gap_eV": 0.0, "states_at_fermi_level_per_eV_per_atom": 0.04, "unenhanced_sommerfeld_coefficient_mJ_per_K2_per_mol_of_atoms": 0.09, "density_g_per_cm3": 5.93, "volume_Å3_per_atom": 28.19, "magnetic_order": "none", "dimensions_of_bonding": 3, "is_polar": false, "nearest_neighbours_Å": {"Y–As": 2.99, "La–As": 3.04}, "neighbours": {"La1": "6 As at 3.10 Å [LaAs₆ octahedron]", "La2": "6 As at 3.04 Å [LaAs₆ octahedron]", "Y": "6 As at 2.99 Å [YAs₆ octahedron]", "As1": "2 Y at 2.99 Å and 4 La (2 at 3.04 and 2 at 3.10 Å)", "As2": "1 Y at 2.99 Å and 5 La (4 at 3.04 and 1 at 3.10 Å)"}, "lowest_mixture_of_other_formulas": [{"formula": "LaAs", "space_group": "Fm-3m", "share_of_atoms": 0.75, "formation_energy_eV_per_atom": -1.834, "structure_is_from": "the Materials Project"}, {"formula": "YAs", "space_group": "Fm-3m", "share_of_atoms": 0.25, "formation_energy_eV_per_atom": -1.831, "structure_is_from": "the Materials Project"}], "energy_above_that_mixture_meV_per_atom": 18}, "notes_on_the_results": {"notes": ["The states at the Fermi level are averaged over about 0.1 eV. Its bands overlap so little that this average may be what gives it most of them, so they and the Sommerfeld coefficient are only rough.", "Through its 6 As, La1 shares edges with 10 La and 2 Y, and corners with 6 Y. Through its 6 As, La2 shares edges with 8 La and 4 Y, and corners with 6 La (La–As–La 177 to 178°). Through its 6 As, Y shares edges with 10 La and 2 Y, and corners with 6 La.", "The formation energy is relative to double hcp La, hcp Y (ferromagnetic in r²SCAN+rVV10, unlike the real metal; the moments lower that metal by about 40 meV per Y atom) and grey As.", "The relaxed crystal is itself among the listed phases, one from Alexandria.", "No lower state came from starting with parallel spins.", "It has no gap, as the valence and conduction bands overlap, by at least 0.10 eV.", "Its bands, in r²SCAN+rVV10, touch or overlap only slightly, and that functional can close a real gap."]}, "run_times": {"relaxation_and_ground_state": ["The learned potential PET-MAD, first guess at the structure, which DFT may not use (8 atoms): 11 s on 4 vCPUs (AMD EPYC).", "r²SCAN+rVV10 single point, 5 runs (8 atoms): from 14 s (128 k-points, light settings) to 24 s (384 k-points) on 4 vCPUs (AMD EPYC), summing to 93 s.", "r²SCAN+rVV10 relaxation (8 atoms, 180 k-points, 4 steps): 9 s on 16 vCPUs (AMD EPYC).", "r²SCAN+rVV10 single point with band energies, 2 runs (8 atoms, 224 k-points): 13 s (bands at 168 k-points) and 20 s (bands at 520 k-points) on 16 vCPUs (AMD EPYC).", "r²SCAN+rVV10 single point with band energies (8 atoms, 224 k-points, bands at 15 k-points): 20 s on 4 vCPUs (AMD EPYC).", "Together these used 19 vCPU-minutes."]}}